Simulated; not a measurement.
{"formula": "C11H11NO5Zn", "space_group": "P-1", "property": "relaxed structure and formation energy", "method": {"name": "r²SCAN+rVV10", "program": "dft", "known_error": "On molecular and organic crystals with hydrogen in our tests, none with a Hubbard U, it put 14 formation energies 0.1 eV per atom below their measured enthalpies, and made volumes 5% too small, on average. Its competing phases and elements may have used one too. Put on one zero, their energies agreed within 0.13 meV per atom in nine of ten, but about one magnetic run in fifty ended in another state."}, "notes": ["The hull is built from a list of measured and predicted phases of these elements, in the same method. Most of those were relaxed by a learned potential and then loosely by DFT, which in a few left the potential's cell as it was.", "The formation energy leaves out zero-point energy, which matters with so much hydrogen.", "An organic compound can lie far above the hull and still keep, since its bonds change only over high barriers.", "The groups are judged by their atoms' distances, and leave out bonds to metals.", "A label such as H1 counts that element's sites, in the structure's order.", "The formation energy is relative to N₂ molecules, H₂ molecules, hcp Zn, graphite and O₂ molecules.", "Our list of phases has no other structure of this formula, so none was compared.", "The gap in r²SCAN+rVV10 is typically 20 to 30% too narrow, by our tests."], "values": {"formation_energy_eV_per_atom": -0.447, "energy_above_hull_meV_per_atom": 162, "cohesive_energy_eV_per_atom": 4.97, "band_gap_eV": 3.39, "gap_is_direct": false, "least_direct_gap_eV": 3.4, "density_g_per_cm3": 1.76, "volume_Å3_per_atom": 9.86, "magnetic_order": "none", "covalent_groups_of_non_metals_per_formula_unit": {"C3H7NO": 1, "C8H4O4": 1}, "dimensions_of_bonding": 2, "is_polar": false, "nearest_neighbours_Å": {"H–C": 1.08, "C–O": 1.25, "N–C": 1.32, "C–C": 1.38, "Zn–O": 2.0}, "neighbours": {"N": "3 C (1 at 1.32 and 2 at 1.45 Å)", "H1, H2, H3, H4, H5, H6, H7, H8, H9, H10 and H11": "1 C at 1.08 to 1.09 Å", "Zn": "5 O at 2.00 to 2.05 Å [ZnO₅ square pyramid]", "C1 and C5": "3 H at 1.09 Å and 1 N at 1.45 Å", "C2": "1 H at 1.09 Å, 1 O at 1.25 Å and 1 N at 1.32 Å (O–C–N 124°)", "C3 and C4": "2 O at 1.26 Å (125 to 126° apart) and 1 C at 1.49 Å", "C6, C7, C10 and C11": "1 H at 1.08 Å and 2 C at 1.38 to 1.40 Å (C–C–C 120°)", "C8 and C9": "3 C at 1.39 to 1.49 Å", "O1, O2, O3, O4 and O5": "1 C at 1.25 to 1.26 Å and 1 Zn at 2.00 to 2.05 Å (C–O–Zn 118 to 131°)"}, "shortest_distances_of_other_pairs_Å": {"Zn–Zn": 2.88}, "lowest_mixture_of_other_formulas": [{"formula": "C", "share_of_atoms": 0.379}, {"formula": "H2O", "space_group": "R-3", "share_of_atoms": 0.31, "formation_energy_eV_per_atom": -1.067, "structure_is_from": "the Materials Project"}, {"formula": "NH3·H2O", "space_group": "Pbca", "share_of_atoms": 0.241, "formation_energy_eV_per_atom": -0.675}, {"formula": "ZnO", "space_group": "P6_3mc", "share_of_atoms": 0.069, "formation_energy_eV_per_atom": -1.665, "structure_is_from": "the Materials Project"}], "energy_above_that_mixture_meV_per_atom": 162}, "structure": {"cell": {"a": 8.031, "b": 8.728, "c": 8.646, "alpha": 102.59, "beta": 99.77, "gamma": 98.69}, "sites": [["N", "2i", 0.1631, 0.4678, 0.1438], ["H", "2i", -0.009, 0.702, 0.7775], ["H", "2i", 0.0195, 0.5491, 0.3056], ["H", "2i", 0.0371, 0.2344, 0.0192], ["H", "2i", 0.2068, 0.2479, 0.1841], ["H", "2i", 0.2106, 0.9639, 0.067], ["H", "2i", 0.2364, 0.5493, 0.5988], ["H", "2i", 0.2458, 0.4207, 0.9248], ["H", "2i", 0.3171, 0.6219, 0.0484], ["H", "2i", 0.4105, 0.4628, 0.1019], ["H", "2i", 0.4692, -0.017, 0.2759], ["H", "2i", 0.4518, 0.7761, 0.5852], ["Zn", "2i", 0.0765, 0.8977, 0.3902], ["C", "2i", 0.0995, 0.3022, 0.1421], ["C", "2i", 0.1142, 0.5865, 0.237], ["C", "2i", 0.2006, 0.9731, 0.752], ["C", "2i", 0.2439, 0.2323, 0.5063], ["C", "2i", 0.2919, 0.4958, 0.0484], ["C", "2i", 0.3371, 0.9798, 0.0379], ["C", "2i", 0.3523, 0.5278, 0.5564], ["C", "2i", 0.3544, 0.9874, 0.8818], ["C", "2i", 0.3776, 0.3714, 0.5066], ["C", "2i", 0.4825, -0.0086, 0.1554], ["C", "2i", 0.4737, 0.6556, 0.5494], ["O", "2i", 0.0811, 0.0433, 0.7889], ["O", "2i", 0.1326, 0.259, 0.591], ["O", "2i", 0.1673, 0.7316, 0.2476], ["O", "2i", 0.2023, 0.8914, 0.6126], ["O", "2i", 0.2506, 0.0984, 0.4189]], "relaxed_in": "r²SCAN+rVV10", "before_relaxation": {"source": "a measured one from the Crystallography Open Database", "space_group": "P-1", "cell": {"a": 7.985, "b": 8.959, "c": 9.055, "alpha": 103.23, "beta": 100.71, "gamma": 99.84}, "sites": [["N", "2i", 0.1649, 0.48, 0.149], ["H", "2i", 0.0205, 0.693, 0.8403], ["H", "2i", 0.0235, 0.5645, 0.2876], ["H", "2i", 0.0684, 0.2613, 0.0161], ["H", "2i", 0.1711, 0.272, 0.189], ["H", "2i", 0.2201, 0.9953, 0.0406], ["H", "2i", 0.2427, 0.5448, 0.5729], ["H", "2i", 0.2946, 0.4379, 0.98], ["H", "2i", 0.3045, 0.6208, 0.0512], ["H", "2i", 0.419, 0.5294, 0.1479], ["H", "2i", 0.4517, 0.0071, 0.2457], ["H", "2i", 0.4553, 0.756, 0.5698], ["Zn", "2i", 0.0787, 0.8963, 0.3952], ["C", "2i", 0.09, 0.3172, 0.1267], ["C", "2i", 0.1129, 0.5941, 0.2369], ["C", "2i", 0.2156, 0.9905, 0.7436], ["C", "2i", 0.2321, 0.2357, 0.4946], ["C", "2i", 0.3073, 0.5203, 0.0761], ["C", "2i", 0.3341, 0.9978, 0.0233], ["C", "2i", 0.3468, 0.5268, 0.5425], ["C", "2i", 0.3629, 0.9957, 0.8787], ["C", "2i", 0.3707, 0.3729, 0.4981], ["C", "2i", 0.4719, 0.0036, 0.1449], ["C", "2i", 0.4737, 0.6522, 0.5423], ["O", "2i", 0.0999, 0.0625, 0.7748], ["O", "2i", 0.1198, 0.2617, 0.5705], ["O", "2i", 0.1722, 0.7388, 0.2588], ["O", "2i", 0.22, 0.9126, 0.6122], ["O", "2i", 0.2375, 0.1035, 0.4131]]}}, "measured": ["Measured at 150 K: a = 7.985 Å, b = 8.959 Å, c = 9.055 Å, α = 103.23°, β = 100.71° and γ = 99.84° (Acta Crystallographica B, 2006; COD 2100588). The relaxed volume is 5.3% smaller. In the measured cell, the relaxed fractional coordinates put every atom but H within 0.29 Å of its measured place, and every H within 0.63 Å. A measured place of H is often rough, above all where it was found with X-rays, which hardly see H and put it too near the atom that it is bonded to."], "notes_on_the_results": {"notes": ["DFT reaches this structure both by itself and after a learned potential has taken the relaxation's first steps. No distortion of lower symmetry was looked for, except any that an order of spins or orbitals brings, so the crystal may be unstable against one.", "Its volume ends 5% smaller than in the measured structure from which it began. The calculation leaves out thermal and zero-point expansion.", "The strongest bonds, judged by their lengths, form layers, and the shortest contact between those is H–H at 2.12 Å. Between atoms other than H it is C–O at 3.25 Å.", "No moments survive from a start with parallel spins.", "The band gap is indirect, from the zone-boundary point k = (0.5, 0, −0.5) to the zone-boundary point k = (0.5, 0.5, −0.5). The least direct gap lies at the zone-boundary point k = (0.5, 0.5, −0.5). Here k is in the reciprocal axes of the conventional cell."]}, "run_times": {"relaxation_and_ground_state": ["The learned potential PET-MAD, first guess at the structure, which DFT may not use (58 atoms): 30 s on 4 vCPUs (Intel Xeon).", "r²SCAN+rVV10 single point, 2 runs (58 atoms, 18 k-points, spin-polarised): 14 s each on 16 vCPUs (AMD EPYC).", "r²SCAN+rVV10 relaxation, 4 runs (58 atoms): from 10 s (18 k-points, 2 steps) to 43 s (96 k-points, 2 steps) on 16 vCPUs (AMD EPYC), summing to 2.1 min.", "r²SCAN+rVV10 single point with band energies, 3 runs (58 atoms, 18 k-points): from 11 s (bands at 15 k-points) to 29 s (bands at 66 k-points) on 16 vCPUs (AMD EPYC), summing to 66 s.", "Together these used 60 vCPU-minutes."]}}